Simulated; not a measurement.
{"step": "CCHCH2CO* + O* → CCHCHCO* + OH*", "face": "Ru(0001)", "about": "Part of a network of reactions for the thermal atomic layer deposition of Ru on itself. The slab was cut from the crystal at rev-vdW-DF2's lattice (a = 2.711, c = 4.276 Å), and is 6.4 Å thick, with its lowest 50% of atoms held. In rev-vdW-DF2's tests of this slab with Cl, CO and an adatom, a finer k-mesh than the energies' moved an energy of adsorption by up to 0.01 eV (0.5%), a wider cell (where the site was the same) by 0.01 eV (0.6%), and more held layers by 0.07 eV (3.3%), where the percentages are of those energies' mean size.", "method": "Plane-wave PAW DFT in our DFT code. rev-vdW-DF2 made the structures and vibrations, from starts that learned potentials proposed, and r²SCAN+rVV10, optB88-vdW and RPBE are single points on those structures. optB88-vdW is close kin to rev-vdW-DF2, so their agreement shows little, and RPBE has no dispersion, so it binds large fragments too weakly. A star marks what is adsorbed. Each fragment is alone in its cell on a clean face, where a film that grows is crowded and rough. Energies are electronic, with no zero-point energy unless they say so. The slab is Ru64, with its lowest 32 atoms held, in a cell of 1.02 nm² by 22.5 Å, with a dipole correction. Its k-mesh is 2×2 shifted for structures and 3×3 shifted for energies, which are extrapolated from a Gaussian smearing of 0.2 eV. Each energy had a search for lower electronic states. rev-vdW-DF2's also tested for a magnet, and the other methods have spin only where it found one. Wavenumbers are with the slab held still, so by the reduced mass the stretch of a bond to one of its atoms is too low, by up to about half where that atom is much the lighter. Reactants and products are each at their lowest found, and apart, from runs that aren't among those timed here. Atoms count as bonded within 1.22 times the sum of their covalent radii plus 0.1 Å, and hollows of different stacking aren't told apart.", "search": "The learned potential PET-MAD began 18 scans and 40 guesses with the bonds half made, and refined the lowest, which it also tried at 24 other places. Another learned potential climbed from 32 copies of the lowest tops. DFT tried 4 of the lowest paths, and a lower one may exist. Moves between sites and conformers are taken to be faster than the step. One calculator jumped between all these structures, which is the likely cause of any warning on its trajectory's energy.", "known_errors": ["Against 15 barriers of small molecules on Ru, Rh, Ir and NiAl, derived from measurements (three are those of functionals that match molecular beams, one of them RPBE), the mean absolute error was 0.41 eV (46% of the mean size) in rev-vdW-DF2, 0.50 (55%) in r²SCAN+rVV10, 0.35 (39%) in optB88-vdW and 0.16 (18%) in RPBE. On average rev-vdW-DF2 put the 7 from the gas 0.56 eV (77%) too low, the 5 splittings on the surface 0.29 eV (31%) too low and the 3 recombinations 0.28 eV (22%) too high. In rev-vdW-DF2, 29 differences between them of over 0.2 eV (0.87 on average) were 58% off, and 86% had the right sign. So rev-vdW-DF2 missed our pass mark (0.2 eV and 25%, with differences under 50% off and 85% right in sign). RPBE met it. Trends between faces are barely tested. No measured case had a halogen, a precursor or a large ligand, or was on Mo or a silicide.", "A random 162 steps were searched again on PET-MAD alone, about three times as hard and from another seed. In rev-vdW-DF2 its top was over 0.1 eV lower (about 14% of a typical barrier) in 24, and that much higher in 11. Only 10 of the lower ones were converged saddles that lead to the products, and those were at most 0.5 eV lower.", "As a test of the program alone, VASP made r²SCAN+rVV10 single points on the same structures for 1099 steps of smaller fragments without spin. Its barriers differed from our DFT code's by a mean 0.004 eV (0.6% of their mean size), and by at most 0.03."], "outcome": "The top is a saddle that was converged on DFT's forces, with a negative curvature along its mode. DFT relaxations from its two sides gave the structures before and after it. Those could stop at 0.05 eV/Å, so either may be a shelf and no true minimum.", "top_above_the_reactants_eV": {"rev-vdW-DF2": 1.28, "r²SCAN+rVV10": 1.39, "optB88-vdW": 1.31, "RPBE": 1.31, "range": "0.11 eV, 8% of their mean size (0.11 eV without RPBE)"}, "reaction_energy_eV": {"rev-vdW-DF2": 0.28, "r²SCAN+rVV10": 0.26, "optB88-vdW": 0.35, "RPBE": 0.34, "range": "0.09 eV, 29% of their mean size (0.09 eV without RPBE)", "signs": "agree"}, "rates": {"about": "By transition-state theory, at kT/h over the highest in free energy of the top and the two sides, with no tunnelling, diffusion or count of equivalent paths. Where two fragments meet, a constant is per site, and is to be multiplied by both coverages. The adsorbate's atoms vibrate harmonically on a rigid slab, with imaginary modes and those under 50 cm⁻¹ raised to that, which understates the entropy of what is loosely bound.", "°C": [200, 300, 400], "forward": {"rev-vdW-DF2_zero_point_change_to_the_top_eV": -0.16, "rev-vdW-DF2_prefactor_over_the_top_at_300_°C_per_s": "8.9e+12", "log10_rate_constant_per_s": {"rev-vdW-DF2": [0.9, 3.1, 4.6], "r²SCAN+rVV10": [-0.3, 2.1, 3.8], "optB88-vdW": [0.6, 2.8, 4.4], "RPBE": [0.6, 2.8, 4.3], "range": [1.2, 1.0, 0.8], "range_without_RPBE": [1.2, 1.0, 0.8]}}, "backward": {"rev-vdW-DF2_zero_point_change_to_the_top_eV": -0.13, "rev-vdW-DF2_prefactor_over_the_top_at_300_°C_per_s": "5.4e+12", "log10_rate_constant_per_s": {"rev-vdW-DF2": [3.4, 5.1, 6.2], "r²SCAN+rVV10": [2.0, 3.9, 5.2], "optB88-vdW": [3.8, 5.4, 6.5], "RPBE": [3.7, 5.3, 6.4], "range": [1.8, 1.5, 1.3], "range_without_RPBE": [1.8, 1.5, 1.3]}}}, "in_rev-vdW-DF2": {"apart": {"CCHCH2CO*": "C to 3 Ru; C to 1 Ru; C to 2 Ru; O to 1 Ru", "O*": "O to 3 Ru", "CCHCHCO*": "C to 3 Ru (×2); C to 1 Ru (×2); O to 1 Ru", "OH*": "O to 3 Ru"}, "along_the_path": {"before": {"eV_against_the_top_on_the_structures_mesh": -0.94, "parting_C4–H6_Å": 1.1, "forming_H6–O9_Å": 2.35, "bonded": "C to 3 Ru; C to 1 Ru; C to 2 Ru; O to 1 Ru; O to 3 Ru"}, "top": {"eV_against_the_top_on_the_structures_mesh": 0.0, "parting_C4–H6_Å": 1.43, "forming_H6–O9_Å": 1.23, "bonded": "C to 3 Ru; C to 1 Ru; C to 2 Ru; O to 1 Ru; O to 3 Ru"}, "after": {"eV_against_the_top_on_the_structures_mesh": -0.61, "parting_C4–H6_Å": 3.54, "forming_H6–O9_Å": 0.97, "bonded": "C to 3 Ru; C to 1 Ru; O to 1 Ru; O to 3 Ru"}}, "at_the_top": {"bonds_to_the_slab_Å": {"C1–Ru(s)": [1.98, 2.04, 2.08], "C2–Ru(s)": [2.43], "C7–Ru(s)": [2.1, 2.45], "O8–Ru(s)": [2.11], "O9–Ru(s)": [2.07, 2.12, 2.26]}, "own_bonds_Å": {"C1–C2": 1.41, "C2–H3": 1.09, "C2–C4": 1.46, "C4–H5": 1.1, "C4–C7": 1.47, "C7–O8": 1.28, "H6–O9": 1.23}, "bader_charge_e": -1.61, "bader_charges_e": {"C1": -0.49, "C2": -0.06, "H3": 0.07, "C4": -0.13, "H5": 0.06, "H6": 0.41, "C7": 0.52, "O8": -1.05, "O9": -0.95}, "work_function_eV": {"clean": 5.3, "with_it": 5.0}, "d_band_centre_of_the_bonded_atoms_when_clean_eV": -1.46, "largest_move_of_a_slab_atom_Å": 0.15, "wavenumbers_cm-1": "1515i 119 171 200 269 299 328 339 353 449 469 480 542 592 702 748 849 983 987 1107 1157 1253 1262 1336 1357 2995 3077", "structure_Å": "C1 0.00 0.00 1.30; C2 -0.61 -0.74 2.34; H3 -1.40 -0.32 2.97; C4 0.07 -1.97 2.69; H5 0.18 -2.25 3.75; H6 -0.79 -3.04 2.26; C7 1.21 -2.19 1.80; O8 2.17 -3.00 2.05; O9 -1.34 -3.85 1.53; Ru(s) -1.40 -0.87 0.04; Ru(s) 1.41 -0.90 0.14; Ru(s) 0.02 1.56 0.08; Ru(s) -0.01 -3.27 -0.03; Ru(s) 2.75 -3.22 0.03; Ru(s) -2.65 -3.22 0.05; Ru(s) -1.32 -5.53 0.02"}}, "run_times": ["a search for a fragment's poses with the learned potential PET-MAD (72 atoms): 461 s on 16 vCPUs (AMD EPYC).", "a search for a step's saddles with the learned potential PET-MAD (73 atoms): 903 s on 16 vCPUs (AMD EPYC).", "rev-vdW-DF2 search for a saddle and its ends in our DFT code, with the learned potential PET-MAD choosing the steps, 2 runs (73 atoms): 1,016 to 5,079 s each on 16 vCPUs (AMD EPYC, Intel Xeon).", "rev-vdW-DF2 relaxation of a slab in our DFT code (64 atoms): 29 s on 16 vCPUs (AMD EPYC).", "rev-vdW-DF2 single point on a slab in our DFT code, with a search for lower electronic states, 3 runs (64 to 73 atoms): 16 to 404 s each on 16 vCPUs (AMD EPYC, Intel Xeon).", "r²SCAN+rVV10 single point on a slab in our DFT code, with a search for lower electronic states, 2 runs (64 to 73 atoms): 130 to 172 s each on 16 vCPUs (AMD EPYC).", "optB88-vdW single point on a slab in our DFT code, with a search for lower electronic states, 2 runs (64 to 73 atoms): 32 to 111 s each on 16 vCPUs (AMD EPYC, Intel Xeon).", "RPBE single point on a slab in our DFT code, with a search for lower electronic states, 2 runs (64 to 73 atoms): 24 to 92 s each on 16 vCPUs (AMD EPYC, Intel Xeon).", "searches for saddles and their ends with a learned potential, and not DFT (73 atoms): 14 s on one shared H100.", "rev-vdW-DF2 force constants of an adsorbate by finite differences in our DFT code, 2 runs (73 atoms): 783 to 924 s each on 16 vCPUs (Intel Xeon)."]}